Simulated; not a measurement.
{"formula": "Ti3ZnC", "space_group": "C2/m", "property": "Bader charges", "method": {"name": "r²SCAN, with Bader's analysis of the density", "program": "our DFT code", "known_error": "In our tests on over 100 crystals, our DFT code's and VASP's mean charges of an element differed by 0.01 e in the median, and by about 0.3 e at most, in perchlorates, where our DFT code's match a calculation with all the electrons."}, "notes": ["Sites are numbered by element in the order of the structure's list, and are given only where an element's atoms differ by 0.05 e or more.", "A Bader charge is not an oxidation state: in a salt it's usually smaller, and in an alloy it also counts how the atoms share the space.", "Our own script averages the atoms' charges, and gives any maximum of the density on a bond between two like atoms of a non-metal or metalloid to those atoms.", "Electrons between the atoms, as in an electride, count as an atom's unless the density has a maximum there."], "values": {"mean_charges_e": {"Ti": 1.16, "Zn": -1.28, "C": -2.21}, "charges_of_unlike_sites_e": {"Ti1": 1.25, "Ti2": 0.96, "Ti3": 1.28}, "mean_basin_volumes_Å3": {"Ti": 11.9, "Zn": 20.8, "C": 13.7}}, "structure": {"cell": {"a": 9.687, "b": 4.319, "c": 7.319, "beta": 113.36}, "sites": [["Ti", "4i", 0.1095, 0, 0.2026], ["Ti", "4i", 0.1468, 0, 0.6578], ["Ti", "4i", 0.3601, 0, 0.0704], ["Zn", "4i", 0.3965, 0, 0.5624], ["C", "4i", 0.1229, 0, 0.9254]], "relaxed_in": "r²SCAN", "starting_structure": "a calculated one from the Alexandria database"}, "ground_state": {"method": "r²SCAN", "program": "our DFT code", "energy_above_hull_meV_per_atom": 42, "magnetic_order": "none"}, "notes_on_the_results": {"notes": ["The remaining notes are on the crystal's structure and ground state.", "The crystal lies 42 meV per atom above another structure of this formula, one built by analogy with a form of Ti₃NiC, in space group Cmcm."]}, "run_times": {"this_property": ["Our DFT code, r²SCAN single point with Bader charges (10 atoms, 756 k-points): 27 s on 16 vCPUs (Intel Xeon)."]}}